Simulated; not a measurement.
{"formula": "IrNb3(PO4)6", "space_group": "R3", "property": "electronic permittivity and Born charges", "method": {"name": "HSE06 perturbation theory, with the ions held, on the structure from r²SCAN", "program": "dft", "known_error": "In our tests of HSE06 on 19 crystals without moments, the electronic permittivity was typically 2% from the measured one, and at worst 35% too low."}, "notes": ["The indices and the reflectance, at normal incidence, hold well below the gap and above the vibrations, and the polarisability is by Clausius and Mossotti's relation. A single permittivity is a mean over directions, and the single index and the reflectance follow from the mean electronic permittivity. The principal indices are listed lowest first, and the birefringence is their spread.", "Tensors have x along a and y in the plane of a and b, and a Born tensor is that of the atom at its site's listed position, with a row for each direction of the field. An element's sites are numbered in the structure's order.", "The structure's stability wasn't tested in HSE06.", "The values leave out spin–orbit coupling.", "The remaining notes are on the crystal's structure and ground state.", "In our tests on compounds of Rh, Ir, Pd, Pt or Au with oxygen or a halogen, the gap in r²SCAN was typically 30 to 50% narrower than HSE06's, which may itself be too wide.", "With spin–orbit coupling a gap in r²SCAN is usually too narrow, so it needn't be nearer the real one than the gap without."], "caution": "Some of these results are doubtful; see the notes after them.", "structure": {"cell": {"a": 8.592, "c": 22.291}, "sites": [["Ir", "3a", 0, 0, 0.002], ["Nb", "3a", 0, 0, 0.2171], ["Nb", "3a", 0, 0, 0.4991], ["Nb", "3a", 0, 0, 0.7138], ["P", "9b", 0.0053, 0.2808, 0.105], ["P", "9b", 0.0067, 0.7179, 0.6079], ["O", "9b", 0.0067, 0.8188, 0.5508], ["O", "9b", 0.0041, 0.8153, 0.2664], ["O", "9b", 0.0565, 0.2152, 0.7605], ["O", "9b", 0.0719, 0.2209, 0.0525], ["O", "9b", 0.1471, 0.4786, 0.1167], ["O", "9b", 0.1587, 0.4743, 0.8297], ["O", "9b", 0.1764, 0.7146, 0.3278], ["O", "9b", 0.188, 0.7354, 0.614]], "relaxed_in": "r²SCAN", "starting_structure": "a guess, made by putting other elements into another crystal's structure, and relaxing or resizing it with learned potentials"}, "values": {"electronic_permittivity": 3.34, "refractive_index": 1.83, "principal_refractive_indices": [1.81, 1.838, 1.838], "birefringence": 0.028, "reflectance_below_the_gap": 0.086, "electronic_polarisability_Å3_per_formula_unit": 49.8, "electronic_permittivity_tensor": [[3.38, 0, 0], [0, 3.38, 0], [0, 0, 3.28]], "born_charges_e": [{"site": "Ir", "mean": 2.8, "tensor": [[2.85, 0.21, 0], [-0.21, 2.85, 0], [0, 0, 2.69]]}, {"site": "Nb1", "mean": 7.17, "tensor": [[7.21, -0.37, 0], [0.37, 7.21, 0], [0, 0, 7.1]]}, {"site": "Nb2", "mean": 7.1, "tensor": [[7.16, -0.27, 0], [0.27, 7.16, 0], [0, 0, 6.99]]}, {"site": "Nb3", "mean": 7.13, "tensor": [[7.16, -0.62, 0], [0.62, 7.16, 0], [0, 0, 7.06]]}, {"site": "P1", "mean": 4.82, "tensor": [[4.96, 0.22, 0.85], [-0.66, 5.06, -0.06], [1.33, 0.7, 4.44]]}, {"site": "P2", "mean": 4.76, "tensor": [[4.3, 0.2, 0.26], [-0.65, 5.42, 0.29], [0.93, 1.19, 4.57]]}, {"site": "O1", "mean": -2.29, "tensor": [[-1.51, 0.74, -0.86], [0.92, -2.63, 1.56], [-0.97, 1.27, -2.73]]}, {"site": "O2", "mean": -2.49, "tensor": [[-2.47, 1.89, -0.96], [1.52, -3.16, 1.16], [-1.0, 1.59, -1.86]]}, {"site": "O3", "mean": -2.5, "tensor": [[-1.54, 1.12, 0.54], [1.12, -4.11, -1.37], [0.82, -1.85, -1.86]]}, {"site": "O4", "mean": -1.66, "tensor": [[-1.34, 0.25, 0.41], [0.73, -1.71, -1.0], [0.52, -0.66, -1.91]]}, {"site": "O5", "mean": -2.48, "tensor": [[-1.59, -1.12, -0.64], [-1.14, -3.97, -1.39], [-0.87, -1.66, -1.87]]}, {"site": "O6", "mean": -2.28, "tensor": [[-1.62, -0.91, -0.97], [-0.81, -2.49, -1.7], [-0.62, -1.38, -2.73]]}, {"site": "O7", "mean": -2.27, "tensor": [[-2.98, 0.02, -1.66], [0.21, -1.09, 0.19], [-1.72, 0.1, -2.75]]}, {"site": "O8", "mean": -1.67, "tensor": [[-2.8, -0.01, -0.55], [0.44, -0.97, 0.08], [-1.22, -0.1, -1.24]]}]}, "ground_state": {"method": "r²SCAN", "program": "dft", "energy_above_hull_meV_per_atom": 0, "magnetic_order": "none"}, "notes_on_the_results": {"notes": ["Where the gap without exact exchange is narrow or closed, as it is here, HSE06's electronic permittivity can be far off."]}, "run_times": {"this_property": ["HSE06 single point (34 atoms, 16 k-points): 63 s on 16 vCPUs (Intel Xeon).", "HSE06 DFPT permittivity and Born charges with their ground state (34 atoms, 16 k-points, further k-points of its own for the field's response): 2.8 min on 32 vCPUs (Intel Xeon).", "Together these used 1.8 vCPU-hours."]}}